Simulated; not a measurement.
{"formula": "CePdPb", "space_group": "P-62m", "property": "orbital make-up of the electronic states", "method": {"name": "r²SCAN, with Löwdin's projections of the states", "program": "our DFT code", "known_error": "In our tests on 61 crystals, our DFT code and VASP agreed within 0.05 eV on a centre and 1 point on a share nine times in ten, but another choice of orbitals often changes a share by 10 to 60% of itself, and typically moves a centre by 0.1 eV, or by 0.3 for an early metal's d and 0.7 for a metal's p."}, "notes": ["Our DFT code projects the states on free atoms' orbitals, made orthogonal by Löwdin's method, and our own script averages over energy, so counts and shares are approximate.", "A shell's centre is the mean energy of the middle 80% of its filled states, over all its element's atoms, and its marks are the means around their 10% and 90% points. Its count includes its share of the bonds, so a formally empty shell has one too.", "Energies are from the Fermi level, and states are counted down to −12 eV, or −17 for Ce 5d, Pb 6s and Pb 6p. A shell may have gaps between its marks, so its centre is a mean and needn't be a level. Weight in a distant band can pull a mark far out, and the centre too.", "Densities of states are of both spins, and are converged to about 5%, except beside narrow peaks and in dips. Those at the Fermi level are averaged over about 0.1 eV, so beside a steep edge they take in its tail.", "The rest of the states lies in shells that aren't named, such as most elements' outer s, or in no orbital, as between the atoms. Most metals' empty p shells aren't projected on, so their neighbours' counts and shares take in part of that weight.", "The d shell of Ce is wide enough to take in part of the neighbours' states, so its weight in the filled states and at the Fermi level can be too high.", "These states are calculated without spin–orbit coupling, which would split Ce 4f and Pb 6p.", "The remaining notes are on the crystal's structure and ground state.", "r²SCAN leaves the 4f electron of trivalent Ce at the Fermi level, which can make an insulator a metal. A partly filled 4f shell has several states in r²SCAN, and a calculation can end in one that is up to 0.1 eV per atom above the lowest.", "r²SCAN can give a metal moments that are too large, or that the real one lacks, and can choose the wrong order."], "caution": "The crystal's structure or ground state is in some doubt; see the notes after the results.", "structure": {"cell": {"a": 7.785, "c": 4.185}, "sites": [["Ce", "3f", 0.4118, 0, 0], ["Pd", "1a", 0, 0, 0], ["Pd", "2d", "1/3", "2/3", 0.5], ["Pb", "3g", 0.7448, 0, 0.5]], "relaxed_in": "r²SCAN", "starting_structure": "a calculated one from the Open Quantum Materials Database"}, "values": {"filled_shells": {"Ce 5d": {"electrons_per_atom": 2.0, "centre_eV": -2.35, "lower_mark_eV": -6.2, "upper_mark_eV": -0.5}, "Ce 4f": {"electrons_per_atom": 1.2, "centre_eV": -0.4, "lower_mark_eV": -1.7, "upper_mark_eV": -0.2}, "Pd 4d": {"electrons_per_atom": 9.2, "centre_eV": -3.43, "lower_mark_eV": -4.1, "upper_mark_eV": -2.5}, "Pb 6s": {"electrons_per_atom": 1.5, "centre_eV": -9.0, "lower_mark_eV": -10.2, "upper_mark_eV": -5.1}, "Pb 6p": {"electrons_per_atom": 2.7, "centre_eV": -2.49, "lower_mark_eV": -4.6, "upper_mark_eV": -0.6}}, "states_at_the_fermi_level_per_eV_per_atom": 0.37, "mean_states_per_eV_per_atom_in_ranges_from_the_fermi_level": {"−1.5 to 0 eV": 0.75, "−0.3 to 0 eV": null, "0 to 0.3 eV": 0.42, "0 to 1.5 eV": 1.88}, "shares_at_the_fermi_level_percent": {"Ce 5d": 35, "Pb 6p": 21, "Ce 4f": 19, "Pd 4d": 10, "Pb 6s": 3, "the rest": 13}, "states_at_the_fermi_level_per_eV_per_atom_of_its_element": {"Ce 5d": 0.39, "Ce 4f": 0.21, "Pd 4d": 0.11, "Pb 6s": 0.036, "Pb 6p": 0.23}}, "ground_state": {"method": "r²SCAN", "program": "our DFT code", "energy_above_hull_meV_per_atom": 0, "magnetic_order": "ferromagnetic", "kind_of_order_is_decided_in_this_method": false}, "notes_on_the_results": {"notes": ["No mean is given from −0.3 to 0 eV, since so many states lie near the range's far end that the table's steps of 0.05 eV, with a slight error in the Fermi level, could change it by over a tenth.", "Within 1.5 eV of the Fermi level the density of states, per eV and atom and averaged over about 0.1 eV, is highest (5.75) at the upper end of that range. Within 1.5 eV of the Fermi level it is lowest (0.37) at +0.05 eV.", "The remaining notes are on the crystal's structure and ground state.", "The magnetic order is undecided, since the states that were compared may fill their orbitals differently.", "Spin–orbit coupling's changes are from two runs, with it and without it. The run without it is a repeat from larger moments, since a first one ended in another state. The run without it has the ground state's energy to within 3 meV per atom, and no repeat with it ended clearly lower, though a few starts can't rule out a lower state."]}, "run_times": {"this_property": ["Our DFT code, r²SCAN single point with density of states (9 atoms, 324 k-points, 1,600-point k-mesh for the density of states, spin-polarised): 97 s on 16 vCPUs (AMD EPYC)."]}}